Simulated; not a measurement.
{"formula": "Ir7Sn4B3", "space_group": "P6_3/m", "property": "Mössbauer parameters", "of": {"nucleus": "193Ir"}, "method": {"name": "r²SCAN", "program": "dft", "known_error": "These runs use's own PAW data, which differ from the ground state's."}, "notes": ["Spin–orbit coupling is left out, which can move the gradients at and beside Ir and Sn. In our tests it moved some heavy elements' by next to nothing, and Bi's in Bi₂Se₃ by over half."], "structure": {"cell": {"a": 9.301, "c": 5.653}, "sites": [["Ir", "2b", 0, 0, 0], ["Ir", "12i", 0.1242, 0.3552, 0.0009], ["Sn", "2c", "1/3", "2/3", 0.25], ["Sn", "6h", 0.5017, 0.0916, 0.25], ["B", "6h", 0.0371, 0.8268, 0.25]], "relaxed_in": "r²SCAN", "starting_structure": "a measured one from the Crystallography Open Database"}, "values": {"sites": {"Ir1": {"isomer_shift_mm_per_s": -0.8, "quadrupole_splitting_mm_per_s": -2.3, "Vzz_1e21_V_per_m2": -14.9, "asymmetry": 0, "Vzz_axis": "along c"}, "Ir2": {"isomer_shift_mm_per_s": -0.63, "quadrupole_splitting_mm_per_s": -2.2, "Vzz_1e21_V_per_m2": -13.5, "asymmetry": 0.58, "Vzz_axis": "at 41° to its shortest bond (to B)"}}, "mean_isomer_shift_mm_per_s": -0.65}, "ground_state": {"method": "r²SCAN", "program": "dft", "energy_above_hull_meV_per_atom": 0, "magnetic_order": "none"}, "notes_on_the_results": {"notes": ["The parameters are for atoms at rest. Velocities are for the γ ray of 73 keV. The splitting has the sign of eQVzz, for the ground level's tabulated quadrupole moment Q of +751 mb (Stone, IAEA, INDC(NDS)-0833, 2021). A site's number counts its element's sites in the structure's order.", "By Löwdin's projections in the DFT code, Ir1's d orbitals hold 7.77 electrons, and dxy + dx²−y² − (dxz + dyz)/2 − dz² is +0.06, with z along the axis of Vzz; Ir2's d orbitals hold 8.04 electrons, and dxy + dx²−y² − (dxz + dyz)/2 − dz² is +0.14, with z along the axis of Vzz. These counts move charge from anions to cations, so they compare only between sites with like neighbours, and to about 0.03 electron. A positive imbalance makes Vzz more positive, but uneven p orbitals, which aren't counted, often outweigh it.", "The isomer shift is against Ir metal, from the density at the nucleus by a straight line that is fitted to the measured shifts of 7 sites. So few sites make the known error itself unsure, and five of them are complex ions, which we calculated in salts of our own choice."]}, "run_times": {"this_property": ["r²SCAN single point with electric field gradients (28 atoms, 324 k-points): 2.2 min on 4 vCPUs (Intel Xeon).", "r²SCAN single point with electric field gradients on a coarser k-mesh as a check (28 atoms, 200 k-points): 76 s on 4 vCPUs (Intel Xeon).", "r²SCAN single point (28 atoms, 243 k-points): 29 s on 16 vCPUs (AMD EPYC).", "Together these used 21 vCPU-minutes."]}}